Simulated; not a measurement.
{"film": "amorphous GeSe", "guest": "V", "charge": "0", "method": "Plane-wave PAW DFT in our DFT code, at Γ, in fixed periodic cells with one added atom of the guest. Many starts were proposed by a learned potential, and r²SCAN found every structure here, with a cutoff of 330 eV, coarse grids and a held total spin. Energies are single points at those structures, with a free spin and the program's search for lower electronic states, in r²SCAN, r²SCAN+rVV10 and PBEsol at 570 eV, and in HSE06 and DD-PBE0 at 510 eV. (The cutoffs are smooth, and the program's warnings quote their upper ends, 10% higher.) Another method may prefer another site, spin or path than r²SCAN's. DD-PBE0 is PBE0 with 1/ε∞ of exact exchange, here 0.11. A full shell with a wide gap was tested for a magnetic state only in r²SCAN. There is no spin–orbit coupling, and no thermal or zero-point term. A cell's highest filled and lowest empty Kohn–Sham levels are given where they lie at the guest, shifted for its images, which can put them outside the gap.", "cells": "The film is modelled by 6 periodic cells, with no surface, which were chosen from 10 for a low energy and a wide gap. First a learned NEP potential quenched them from the melt at a median rate of about 0.5 K/ps under 0.3 GPa, and the learned PET-MAD-S 1.6 annealed those. r²SCAN, in an earlier build of our DFT code, then aged each by keeping whichever of over 100 local disturbances lowered it, and r²SCAN+rVV10 relaxed it to zero stress. This record uses 2 of them.", "check_against_measurements": "This film and charge haven't been checked. In the method's main check, which it missed, singly charged ions' barriers in SiO₂ and As₂Se₃ were about a quarter too low. Six looser comparisons were from 56% too low to 31% too high, and four disputed or doubtful measurements were missed by factors of 2 to 9.", "known_errors": "Cells' barriers scatter by a median 21% of their mean. A missed chain leaves a barrier too high, and a missed site too low. Searched twice as hard from another seed, 11 barriers under 2.8 eV moved by a mean of 7% (37% at worst). Higher ones are usually too high: 11 moved by a mean of 12% (39% at worst), mostly downwards. The RPA, at r²SCAN's structures, differed from 113 full shells' barriers by a mean of 4%, and VASP's r²SCAN from 14 barriers by 1%. In cells four times as large, 9 barriers at charge +1 moved by a mean of 1.4%, and 3 other saddles weren't found again. Real films have rarer and deeper traps, and other defects, than a few small cells do.", "film_alone": {"atoms_in_a_cell": {"Ge": 52, "Se": 52}, "density_g_per_cm3": 4.72, "r²SCAN_permittivity_at_Γ_as_a_median_of_three_cells": {"static": 15.19, "optical": 8.98}, "gap_at_Γ_eV": {"r²SCAN": 0.98, "r²SCAN+rVV10": 0.97, "PBEsol": 0.78, "HSE06": 1.33, "DD-PBE0": 1.3}}, "definitions": "A cell's barrier is the highest top on the lowest chain of hops found that takes the guest from its lowest site to a site at least 10 Å away, and counts from the lowest site. The search, in r²SCAN, pulled the guest from the low sites in many directions, ran elastic bands between some of them, converged the saddles that mattered, and relaxed to both sides of each. The other methods were run only at the first site and r²SCAN's one or two highest tops, so they can miss their own highest. It's that atom's own barrier, with no field and no other defect. The charge is the whole cell's, and the barrier has no correction for its images. The film's strain energy is that of its atoms as they stand, with the guest taken away, over the untouched film. Its lasting change compares the last site with the first, each emptied and relaxed. Two of the film's atoms count as bonded up to 0.33 Å over their covalent radii's sum, unless both are Si, Ge, B or P and they share two or more N, O or C neighbours. A bond is listed as broken or made only if their distance also changes by over 0.5 Å, and a metal's contacts with metals, Si or Ge aren't listed.", "this_charge's_mean_energy_over_the_stablest_at_mid-gap_eV": {"r²SCAN": 0.0, "HSE06": 0.0}, "mean_barrier_eV": {"r²SCAN": 1.53, "r²SCAN+rVV10": 1.51, "PBEsol": 1.53, "HSE06": 1.53, "DD-PBE0": 1.5}, "methods_spread_percent_of_r²SCAN's": 2, "methods_agree_on_the_cells'_order": false, "rates": {"about": "log₁₀ of the rate a second of such a move, from each method's mean barrier, with an assumed prefactor of 10¹³ a second, no field, and the film and the charge unchanged. An error of 0.2 eV is 1.5 powers of ten at 400 °C.", "100 °C": {"r²SCAN": -7.7, "r²SCAN+rVV10": -7.4, "PBEsol": -7.7, "HSE06": -7.7, "DD-PBE0": -7.3, "r²SCAN's_slowest_and_fastest_cells": [-8.4, -6.9]}, "400 °C": {"r²SCAN": 1.5, "r²SCAN+rVV10": 1.7, "PBEsol": 1.5, "HSE06": 1.5, "DD-PBE0": 1.8, "r²SCAN's_slowest_and_fastest_cells": [1.1, 1.9]}}, "by_cell": {"cell 1": {"search": "5 paths that a learned potential proposed, 293 pulls (77 of them drawing together atoms of the film that had lost a bond) and 16 bands met 195 sites and 33 converged saddles, in 16,688 force calls, of which the last 4,068 gained little or nothing.", "barrier_eV": {"r²SCAN": 1.59, "r²SCAN+rVV10": 1.57, "PBEsol": 1.48, "HSE06": 1.55, "DD-PBE0": 1.53, "r²SCAN in VASP 6.6.1": 1.58}, "r²SCAN": {"lowest_site": {"film's_bonds_changed": {"broken": {"Ge–Se": 4}, "made": {"Ge–Se": 3}}, "neighbours_Å": "Ge 2.58, Se 2.60, Se 2.60, Se 2.63, Se 2.64, Se 2.68", "guest's_Bader_charge_e": 1.2, "cell's_moment_μB": 3.0, "guest's_Hirshfeld_moment_μB": 2.5, "film's_strain_energy_eV": 1.68, "atoms_within_3.6_Å_of_the_guest_xyz": "Ge 1.31 1.98 1.01; Se -0.56 1.72 -1.86; Se -1.37 0.57 2.14; Se 1.62 -0.63 -1.97; Se -1.88 -1.71 -0.70; Se 1.79 -1.36 1.46; Ge 2.39 -2.41 -0.63; Ge -3.24 -0.61 1.07"}, "highest_top": {"distance_from_the_lowest_site_Å": 3.0, "film's_bonds_changed_since_then": {"broken": {"Ge–Se": 1}, "made": {"Ge–Se": 1}}, "neighbours_Å": "Se 2.50, Ge 2.55, Se 2.57, Se 2.61, Se 2.85, Se 3.20, Ge 3.27", "guest's_Bader_charge_e": 1.19, "cell's_moment_μB": 3.0, "guest's_Hirshfeld_moment_μB": 2.55, "highest_filled_level": {"over_the_film's_valence_edge_eV": 0.04, "share_on_the_guest": 0.43}, "film's_strain_energy_eV": 2.2, "atoms_within_3.6_Å_of_the_guest_xyz": "Se -0.29 1.87 1.64; Ge 0.34 -2.42 -0.72; Se 2.43 -0.48 0.70; Se -2.46 0.06 -0.89; Se -1.34 -1.55 1.98; Se 1.11 2.47 -1.70; Ge -2.60 1.78 0.77; Ge 0.28 -1.11 -3.06"}, "hops": [{"top_eV": 1.53, "neighbours_at_the_top_Å": "Se 2.49, Se 2.51, Ge 2.52, Se 2.56", "next_site_eV": 1.34, "neighbours_there_Å": "Ge 2.48, Se 2.52, Se 2.53, Se 2.56, Se 2.69", "guest_moves_Å": 2.4, "film's_largest_move_Å": 0.8}, {"top_eV": 1.59, "neighbours_at_the_top_Å": "Se 2.50, Ge 2.55, Se 2.57, Se 2.61, Se 2.85, Se 3.20, Ge 3.27", "next_site_eV": 0.75, "neighbours_there_Å": "Se 2.53, Ge 2.54, Ge 2.55, Se 2.57, Se 2.58, Ge 3.15", "guest_moves_Å": 2.5, "film's_largest_move_Å": 1.2, "lesser_sites_passed": 2}, {"top_eV": 1.41, "neighbours_at_the_top_Å": "Se 2.56, Se 2.60, Se 2.65, Ge 2.65, Se 2.68, Ge 3.01, Se 3.27", "next_site_eV": 0.4, "neighbours_there_Å": "Se 2.58, Se 2.60, Ge 2.65, Se 2.71, Se 2.83, Se 2.94", "guest_moves_Å": 4.1, "film's_largest_move_Å": 1.2, "lesser_sites_passed": 5}, {"top_eV": 1.38, "neighbours_at_the_top_Å": "Se 2.57, Se 2.61, Se 2.61, Ge 2.75, Ge 2.96, Se 3.00", "next_site_eV": 0.86, "neighbours_there_Å": "Se 2.56, Se 2.60, Se 2.61, Se 2.62, Ge 3.11, Se 3.20", "guest_moves_Å": 4.8, "film's_largest_move_Å": 1.6, "lesser_sites_passed": 1}], "film's_bonds_changed_at_the_end": "none", "lasting_change_in_the_film_eV": 0.0}}, "cell 2": {"search": "298 pulls and 11 bands met 192 sites and 29 converged saddles, in 13,931 force calls, of which the last 4,112 gained little or nothing.", "barrier_eV": {"r²SCAN": 1.48, "r²SCAN+rVV10": 1.46, "PBEsol": 1.58, "HSE06": 1.51, "DD-PBE0": 1.46}, "r²SCAN": {"lowest_site": {"film's_bonds_changed": {"broken": {"Ge–Se": 2}, "made": {"Ge–Se": 1}}, "neighbours_Å": "Se 2.50, Se 2.54, Ge 2.54, Ge 2.57, Se 2.63, Se 2.64, Ge 3.08", "guest's_Bader_charge_e": 1.14, "cell's_moment_μB": 3.0, "guest's_Hirshfeld_moment_μB": 2.41, "highest_filled_level": {"over_the_film's_valence_edge_eV": 0.4, "share_on_the_guest": 0.57}, "film's_strain_energy_eV": 1.9, "atoms_within_3.6_Å_of_the_guest_xyz": "Se -0.94 1.86 1.39; Se -0.23 1.34 -2.14; Ge -2.37 -0.73 -0.56; Ge -0.26 -0.23 2.54; Se 2.40 0.90 0.60; Se 0.92 -2.33 -0.82; Ge 2.75 -0.75 -1.17; Ge 1.89 0.79 -2.94"}, "highest_top": {"distance_from_the_lowest_site_Å": 8.6, "film's_bonds_changed_since_then": {"broken": {"Ge–Ge": 1, "Ge–Se": 3}, "made": {"Ge–Se": 5}}, "neighbours_Å": "Ge 2.44, Ge 2.46, Se 2.49, Se 2.61, Se 2.69", "guest's_Bader_charge_e": 1.11, "cell's_moment_μB": 3.0, "guest's_Hirshfeld_moment_μB": 2.46, "highest_filled_level": {"over_the_film's_valence_edge_eV": 0.36, "share_on_the_guest": 0.5}, "film's_strain_energy_eV": 1.84, "atoms_within_3.6_Å_of_the_guest_xyz": "Ge -0.12 1.56 -1.87; Ge 2.10 -0.97 -0.84; Se -0.33 -1.04 2.23; Se -2.40 -0.55 -0.86; Se 0.78 2.57 0.21; Se 0.26 -3.31 -0.50; Ge -2.59 2.01 -1.41"}, "hops": [{"top_eV": 1.32, "top_is": "the highest point of a pull or a band, as no saddle converged", "neighbours_at_the_top_Å": "Se 2.37, Se 2.45, Se 2.58, Ge 2.68, Ge 3.13", "next_site_eV": 0.5, "neighbours_there_Å": "Se 2.44, Se 2.54, Se 2.56, Se 2.65, Ge 2.65, Se 2.69", "guest_moves_Å": 2.8, "film's_largest_move_Å": 0.5, "lesser_sites_passed": 1}, {"top_eV": 0.83, "top_is": "the highest point of a pull or a band, as no saddle converged", "neighbours_at_the_top_Å": "Se 2.50, Se 2.55, Se 2.68, Ge 2.71, Se 2.74, Ge 3.02", "next_site_eV": 0.38, "neighbours_there_Å": "Se 2.56, Se 2.60, Se 2.62, Ge 2.68, Se 2.72, Ge 2.72, Ge 3.24", "guest_moves_Å": 2.2, "film's_largest_move_Å": 0.7}, {"top_eV": 1.38, "neighbours_at_the_top_Å": "Ge 2.50, Se 2.54, Se 2.56, Se 2.62, Ge 3.11, Se 3.12", "next_site_eV": 1.17, "neighbours_there_Å": "Se 2.53, Ge 2.56, Se 2.60, Se 2.69, Se 2.78, Ge 3.05", "guest_moves_Å": 2.9, "film's_largest_move_Å": 0.5, "lesser_sites_passed": 1}, {"top_eV": 1.39, "neighbours_at_the_top_Å": "Se 2.57, Se 2.62, Se 2.67, Ge 2.69, Se 2.77, Ge 2.85, Ge 3.05", "next_site_eV": 0.85, "neighbours_there_Å": "Se 2.60, Se 2.60, Se 2.63, Se 2.73, Ge 2.76, Ge 2.77, Ge 2.85", "guest_moves_Å": 0.7, "film's_largest_move_Å": 0.9, "lesser_sites_passed": 1}, {"top_eV": 1.45, "neighbours_at_the_top_Å": "Ge 2.56, Ge 2.56, Se 2.59, Se 2.61, Se 2.72, Se 2.76", "next_site_eV": 1.05, "neighbours_there_Å": "Ge 2.50, Ge 2.54, Se 2.55, Se 2.58, Se 2.62", "guest_moves_Å": 1.5, "film's_largest_move_Å": 0.7}, {"top_eV": 1.48, "neighbours_at_the_top_Å": "Ge 2.44, Ge 2.46, Se 2.49, Se 2.61, Se 2.69", "next_site_eV": 1.0, "neighbours_there_Å": "Se 2.45, Ge 2.52, Se 2.59, Se 2.59, Se 2.60, Ge 3.23", "guest_moves_Å": 3.4, "film's_largest_move_Å": 1.0, "lesser_sites_passed": 4}], "film's_bonds_changed_at_the_end": {"broken": {"Ge–Ge": 1, "Ge–Se": 4}, "made": {"Ge–Se": 5}}, "lasting_change_in_the_film_eV": -0.3}}}, "run_times": ["further relaxations at one charge, in r²SCAN at the searches' cutoff, in our DFT code, 2 runs (105 atoms): 312 to 342 s each on one H100.", "a stretch of the search for hops, in r²SCAN at the searches' cutoff, in our DFT code, 4 runs (105 atoms): 235 to 4,225 s each on one H100.", "searches for saddles and their ends with a learned potential, and not DFT, 2 runs (105 atoms): 541 to 634 s each on one shared H100.", "saddles from proposed paths, in r²SCAN at the searches' cutoff, in our DFT code (105 atoms): 642 s on one H100.", "bands that could complete a lower chain, in r²SCAN at the searches' cutoff, in our DFT code (105 atoms): 176 s on one H100.", "single points in r²SCAN, with the search for lower states, in our DFT code, 8 runs (104 to 105 atoms): 173 to 2,936 s each on 8 vCPUs (AMD EPYC 9755).", "single points in r²SCAN, then r²SCAN+rVV10, then PBEsol, with the search for lower states, in our DFT code, 6 runs (105 atoms): 618 to 1,141 s each on 8 vCPUs (AMD EPYC 9755).", "single points in HSE06, then DD-PBE0, with the search for lower states, in our DFT code, 6 runs (105 atoms): 48 to 77 s each on one H100.", "relaxations of the film with the guest taken out, in r²SCAN at the searches' cutoff, in our DFT code, 2 runs (104 atoms): 600 to 804 s each on 4 vCPUs (AMD EPYC 9755)."]}